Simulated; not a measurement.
{"formula": "Rh2InSi2", "space_group": "I4/mmm", "property": "electric field gradients and quadrupole couplings", "method": {"name": "r²SCAN", "program": "dft", "known_error": "In our tests on 74 crystals, 83 quadrupole couplings of various elements lay typically 10% from the measured ones, and within 25% four times in five, though small ones can be far off."}, "notes": ["The gradients are for atoms at rest. Vzz is the tensor's principal value of largest size. A coupling is the size of eQVzz/h, for the isotope's tabulated quadrupole moment Q (Stone, IAEA, INDC(NDS)-0833, 2021).", "Spin–orbit coupling is left out, which can move the gradients at and beside In. In our tests it moved some heavy elements' by next to nothing, and Bi's in Bi₂Se₃ by over half."], "caution": "Some of these results are doubtful; see the notes after them.", "structure": {"cell": {"a": 3.605, "c": 12.056}, "sites": [["Rh", "4e", 0, 0, 0.3779], ["In", "2a", 0, 0, 0], ["Si", "4d", 0, 0.5, 0.25]], "relaxed_in": "r²SCAN", "starting_structure": "a calculated one from the Alexandria database"}, "values": {"sites": {"Rh": {"Vzz_1e21_V_per_m2": -5.93, "asymmetry": 0.0}, "In": {"Vzz_1e21_V_per_m2": 6.84, "asymmetry": 0.0, "Vzz_axis": "along c", "isotope": "115In", "quadrupole_coupling_size_MHz": 128, "highest_NQR_line_MHz": 21.3}, "Si": {"Vzz_1e21_V_per_m2": -2.64, "asymmetry": 0.0}}}, "ground_state": {"method": "r²SCAN", "program": "dft", "energy_above_hull_meV_per_atom": 57, "magnetic_order": "none"}, "notes_on_the_results": {"notes": ["By Löwdin's projections, In's p orbital along the axis of Vzz holds 0.62 electrons, and the two across it 0.76 each on average. These counts move charge from anions to cations, so they compare only between sites with like neighbours, and to about 0.03 electron. In our tests an imbalance of under 0.2 electron followed the gradient poorly.", "At Rh and Si, a coarser mesh of k-points may change the gradient by up to a quarter, or by 0.04 × 10²¹ V/m² where it is small."]}, "run_times": {"this_property": ["r²SCAN single point with electric field gradients (5 atoms, 6,561 k-points): 7 s on 16 vCPUs (AMD EPYC).", "r²SCAN single point with electric field gradients (5 atoms, 2,352 k-points): 26 s on 4 vCPUs (Intel Xeon).", "r²SCAN single point (5 atoms, 1,125 k-points): 5 s on 4 vCPUs (AMD EPYC).", "Together these used 3.9 vCPU-minutes."]}}